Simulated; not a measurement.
{"formula": "Cu7Ag3", "space_group": "P4/mmm", "property": "plasma frequency and Fermi velocity", "method": {"name": "r²SCAN", "program": "The DFT code and BoltzTraP2 26.3.1", "known_error": "In our tests on 28 metals, its plasma frequencies missed the measured ones by 13% in the median and were mostly too high, most of all in the magnets Fe and FeSn, at 1.7 and 2.6 times the measured."}, "notes": ["BoltzTraP2 interpolated the bands from 13889 irreducible k-points. The sums over the Fermi surface are at 300 K, without spin–orbit coupling. The plasma frequency is Drude's, unscreened. All electrons are taken to have one mean free path λ, which isn't calculated. Correlations that make electrons heavier are left out."], "values": {"plasma_frequency_eV": 8.53, "rms_fermi_velocity_1e5_m_per_s": 11.2, "resistivity_times_mean_free_path_1e-16_ohm_m2": 7.73, "lowest_plasma_frequency_eV": 8.18, "highest_plasma_frequency_eV": 8.7, "resistivity_times_mean_free_path_along_best_axis_1e-16_ohm_m2": 7.24, "resistivity_times_mean_free_path_along_worst_axis_1e-16_ohm_m2": 8.93}, "structure": {"cell": {"a": 2.847, "c": 16.306}, "sites": [["Cu", "1a", 0, 0, 0], ["Cu", "2g", 0, 0, 0.1738], ["Cu", "2h", 0.5, 0.5, 0.0868], ["Cu", "2h", 0.5, 0.5, 0.2605], ["Ag", "1d", 0.5, 0.5, 0.5], ["Ag", "2g", 0, 0, 0.3704]], "relaxed_in": "r²SCAN", "starting_structure": "a calculated one from the Open Quantum Materials Database"}, "ground_state": {"method": "r²SCAN", "program": "dft", "energy_above_hull_meV_per_atom": 50, "magnetic_order": "none"}, "notes_on_the_results": {"notes": ["The plasma frequency is 8.70 eV in the ab plane and 8.18 along c, with a root mean square of 8.53. On their own k-mesh, these sums have 0.30 states per eV and atom at the Fermi level.", "The resistivity times λ is 7.24 × 10⁻¹⁶ Ω m² in the ab plane and 8.93 along c, with a harmonic mean of 7.73.", "The remaining notes are on the crystal's structure and ground state.", "The crystal's relaxation began in space group Pmmm with 10 atoms in the primitive cell, and ended within 0.03 Å of the higher symmetry of space group P4/mmm."]}, "run_times": {"this_property": ["r²SCAN single point with band energies (10 atoms, 392 k-points, bands at 70 k-points): 28 s on 4 vCPUs (Intel Xeon).", "r²SCAN single point with band energies, 42 runs (10 atoms, 392 k-points): from 13 s (bands at 162 k-points) to 58 s (bands at 731 k-points) on 16 vCPUs (Intel Xeon), summing to 25 min.", "BoltzTraP2, band interpolation and Boltzmann transport, 5 runs (10 atoms, 10 bands): from 11 s (162 irreducible k-points) to 49 s (2,484 irreducible k-points) on 4 vCPUs (AMD EPYC), summing to 1.9 min.", "BoltzTraP2, band interpolation and Boltzmann transport, 2 runs (10 atoms, 10 bands): 4.0 min (6,732 irreducible k-points) and 18 min (13,889 irreducible k-points) on 32 vCPUs.", "Together these used 18 vCPU-hours."]}}